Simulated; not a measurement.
{"formula": "CaGeO3", "space_group": "P-1", "property": "point defect", "of": {"defect": "interstitial O"}, "method": {"name": "r²SCAN supercell at one k-point, searched from several starting structures in PBEsol, corrected for its size, and set against HSE06's band edges, with the energies of the states that are stable or nearly so from a larger supercell of 150 atoms", "program": "VASP 6.6.1, with our DFT code for the band edges and the permittivity, and pydefect 0.10.1 for the correction", "known_error": "This sort of defect wasn't checked systematically, but donors' levels deeper than 0.1 eV were 0.4 eV from measured ones on average, and anion vacancies' 0.6 eV; formation energies were 0.5 eV off for Schottky and Frenkel pairs, nearly all in halides, and a like calculation of neutral oxygen vacancies was 0.8 eV off; those tests had no larger supercell."}, "notes": ["Charges from +2 to −2 were calculated, in a supercell of 60 atoms whose images lie 9.7 Å apart. There, at one mean-value k-point, away from Γ, VASP relaxed 90 defect structures with PBEsol, and then, with r²SCAN, the best at each charge that the defect held. A relaxation stops, often at its first step in the second functional, once it is predicted to gain under 4 meV more in the first or 8 meV in the second, and that gain is counted. One that runs out of steps may have up to 50 meV left. The size correction (after Kumagai and Oba) uses a static permittivity of 7.3 to 8.2 by axis.", "The remaining notes are on the crystal's structure and ground state.", "A real form can lie above another if it is made at high pressure or temperature. DFT can also misrank two forms, as r²SCAN puts rutile above anatase, and hcp Co above bcc.", "The gap in r²SCAN is typically 20 to 30% too narrow, by our tests."], "caution": "Some of these results are doubtful; see the notes after them.", "structure": {"cell": {"a": 7.301, "b": 7.543, "c": 8.135, "alpha": 103.48, "beta": 94.69, "gamma": 90.11}, "sites": [["Ca", "2i", 0.0305, 0.2536, 0.0124], ["Ca", "2i", 0.2586, 0.9268, 0.7078], ["Ca", "2i", 0.2613, 0.426, 0.7084], ["Ge", "2i", 0.2221, 0.5558, 0.3223], ["Ge", "2i", 0.2251, 0.1063, 0.3184], ["Ge", "2i", 0.4466, 0.7738, 0.0945], ["O", "2i", 0.026, 0.5735, 0.192], ["O", "2i", 0.0278, 0.0239, 0.1883], ["O", "2i", 0.2252, 0.6373, 0.538], ["O", "2i", 0.2304, 0.1267, 0.5321], ["O", "2i", 0.2594, 0.3197, 0.2707], ["O", "2i", 0.2892, 0.7257, 0.9194], ["O", "2i", 0.3165, 0.2292, 0.904], ["O", "2i", 0.4186, 0.6296, 0.2387], ["O", "2i", 0.421, 0.9969, 0.2261]], "relaxed_in": "r²SCAN", "starting_structure": "a measured one from the Crystallography Open Database"}, "values": {"host_band_gap_eV": 5.42, "stable_charges": [2, 1, 0, -2], "transition_levels": [{"charges": "+2/+1", "above_valence_band_eV": 1.06, "below_conduction_band_eV": 4.36}, {"charges": "+1/0", "above_valence_band_eV": 1.66, "below_conduction_band_eV": 3.76}, {"charges": "0/-2", "above_valence_band_eV": 2.74, "below_conduction_band_eV": 2.68}], "formation_energy_with_fermi_level_at_valence_band_top_eV": {"+2": -0.61, "+1": 0.45, "0": 2.11, "-1": 5.12, "-2": 7.58}, "formation_energy_with_fermi_level_in_mid_gap_eV": 2.11, "growth_for_these_energies": {"favours_the_defect": "most", "chemical_potentials_from_elements_at_0_K_eV": {"O": -1.1}, "in_equilibrium_with": ["O₂ gas at 1000 K and 1 bar"]}, "opposite_growth": {"chemical_potentials_from_elements_at_0_K_eV": {"O": -2.82}, "in_equilibrium_with": ["elemental Ge", "solid CaGe₂O₅ from the Materials Project", "solid Ca₂GeO₄ from the Materials Project"], "adds_to_formation_energy_eV": 1.72}, "unpaired_electrons": {"+2": 0, "+1": 1, "0": 0, "-2": 0}, "capture_of_a_carrier": {"charge_before": -1, "captures": "electron", "zero_phonon_line_eV": 2.96, "relaxation_energy_eV": 1.49, "mean_phonon_energy_meV": 59, "huang_rhys_factor": 25.2, "classical_barrier_to_nonradiative_capture_eV": 0.36, "emission_peak_if_radiative_eV": 1.47, "emission_width_at_300_K_eV": 0.77}}, "ground_state": {"method": "r²SCAN", "program": "our DFT code", "energy_above_hull_meV_per_atom": 12, "magnetic_order": "none"}, "notes_on_the_results": {"notes": ["Aligned by the mean electrostatic potential, HSE06's valence-band top lies 0.79 eV below r²SCAN's, and its conduction-band bottom 0.36 eV above r²SCAN's, whose gap is 4.28 eV with the supercell's settings. Unless it is said below, a deep level stays put while those edges move, so its depth changes by that edge's shift.", "With r²SCAN, VASP also relaxed the states that are stable or nearly so in a larger supercell, of 150 atoms whose images lie 12.3 Å apart, and corrected them likewise. That changed their energies by +0.21 eV at +2, +0.09 eV at +1, +0.05 eV at 0, +0.03 eV at −1 and −0.05 eV at −2. The results include those changes, while the structures, the relaxation that follows a capture and any other state's energy are the first cell's. Counting from the valence-band top, the first cell alone gave (+2/+1) at 1.18 eV; (+1/0) at 1.70 eV; (0/−2) at 2.79 eV. A still larger cell might move (+2/+1) by up to as much again, either way.", "The level (0/−2) takes more than one electron at once (negative U), and there the charge −1 lies 0.27 eV higher.", "At a charge of −2, it has 3 Ge at 1.92 to 2.01 Å and 1 Ca at 2.51 Å, and 2 O atoms have moved 0.6 to 0.7 Å off their sites. At a charge of 0, it has 1 O at 1.51 Å and 1 Ge at 1.78 Å, and 2 O atoms have moved 0.8 to 0.9 Å off their sites. At a charge of +1, with one unpaired electron and 77% of the atoms' spin on two O, it has 1 O at 1.40 Å, and 4 O atoms have moved 0.8 to 1.0 Å off their sites. At a charge of +2, it has 2 O at 1.46 to 1.48 Å, and 4 O atoms have moved 0.9 to 1.1 Å off their sites.", "These energies put the crystal 3 meV per atom above its competing phases of other formulas, which is within the functional's error, so it is taken as level with them, which narrows the chemical potentials' range or fixes them. From its element at 0 K, whatever else that would form, it costs 1.10 eV less.", "At a charge of −1 the defect can capture an electron from the conduction-band bottom, which frees 2.96 eV. The atoms then move, by 3.6 amu^½ Å in mass-weighted distance, and give 1.49 eV to phonons, so the emission peaks at 1.47 eV. Of that relaxation, 0.42 eV is the correction for the cell's size, mostly for the ions' polarisation beyond it. The motion and its forces are only those within the cell. By the forces that set off that motion, the phonons' mean energy is 59 meV, and so the Huang–Rhys factor is 25. That makes the band 0.70 eV wide at half its height in the cold, and 0.77 eV at 300 K. The two states' parabolas cross 0.36 eV up, which is the classical barrier to capture without light. Any error in HSE06's gap passes into these energies. This capture is at the level (−1/−2), 2.46 eV above the valence-band top and 2.96 eV below the conduction-band bottom. That isn't among the levels above, since the state at a charge of −1 misses being stable by 0.27 eV where it comes nearest. In that state, with one unpaired electron and 56% of the atoms' spin on one O, it has 3 Ge at 1.94 to 2.37 Å, 2 O at 2.32 to 2.36 Å and 1 Ca at 2.58 Å, and one O atom has moved 0.7 Å off its site. Stiff modes rule the phonons' mean energy, so the Huang–Rhys factor is a lower bound. The electron is taken from its band's edge, though by this method it first traps itself in this crystal, by 0.41 eV, which would lower the zero-phonon line by as much. In our tests in GaN, this method's emission peaks were 0.15 to 0.9 eV too low.", "At a charge of +2 at least one starting structure didn't settle, or rearranged the whole cell, and is left out.", "O₂ is taken as no richer than at 1000 K and 1 bar, and all else is at 0 K. With the Fermi level less than 0.30 eV above the valence-band top, or less than 1.63 eV below the conduction-band bottom, its energy is below zero, so it would form until it had pushed the Fermi level back.", "Each charge's spin was chosen at a k-point that splits degenerate levels, and in PBEsol unless another came close there, so a higher one may be the true one. Only its likeliest places were calculated, so a lower one may have been missed. Only the nearest neighbours are listed, so longer bonds may be left out. HSE06 often makes so wide a gap too narrow, by a few tenths of an eV or, in the widest, by over 2 eV, so levels may lie further from one edge or both than is given, and one just inside the true gap may be missed. The edges' error also passes into the formation energies of charged states, and of those with a shallow or localised carrier.", "The remaining notes are on the crystal's structure and ground state.", "The crystal lies 12 meV per atom above another structure of this formula, one from the Materials Project in space group I4_1/a."]}, "run_times": {"this_property": ["Our DFT code, r²SCAN single point (30 atoms, 24 k-points): 8 s on 16 vCPUs (AMD EPYC).", "Our DFT code, HSE06 single point with band energies (30 atoms, 18 k-points, bands at 6 k-points): 3.8 min on 16 vCPUs (AMD EPYC).", "Our DFT code, r²SCAN single point with band energies (30 atoms, 48 k-points, bands at 4 k-points): 12 s on 16 vCPUs (AMD EPYC).", "Our DFT code, r²SCAN DFPT Γ-point phonons, permittivity and Born charges with their ground state (30 atoms, 24 k-points, further k-points of its own for the field's response): 2.0 min on 16 vCPUs (AMD EPYC).", "pydefect, finite-size charge corrections, 70 runs: 1 to 4 s each on 4 vCPUs, summing to 2.4 min.", "Its runs, timed or not, include those on the perfect crystal, and any on an element, but not those behind its hull of competing phases."]}}